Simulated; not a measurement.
{"formula": "BaSnSiS4", "space_group": "P2_1/m", "property": "relaxed structure and formation energy", "method": {"name": "r²SCAN+rVV10", "program": "dft", "known_error": "On compounds with a large volume per atom in our tests, it missed measured formation enthalpies by 0.06 eV per atom and volumes by 1.7% on average. Its competing phases and elements may have used one too. Put on one zero, their energies agreed within 0.13 meV per atom in nine of ten, but about one magnetic run in fifty ended in another state."}, "notes": ["A learned potential took the relaxation's first steps, and DFT finished it. No distortion of lower symmetry was looked for, except any that an order of spins or orbitals brings, so the crystal may be unstable against one.", "The values with spin–orbit coupling rest on a further run, with no atom moved. All the others leave it out.", "The hull is built from a list of measured and predicted phases of these elements, in the same method. Most of those were relaxed by a learned potential and then loosely by DFT, which in a few left the potential's cell as it was.", "A label such as S1 counts that element's sites, in the structure's order.", "Our list of phases has no other structure of this formula, so none was compared.", "The gap in r²SCAN+rVV10 is typically 20 to 30% too narrow, by our tests."], "caution": "Some of these results are doubtful; see the notes after them.", "structure": {"cell": {"a": 6.291, "b": 6.634, "c": 9.07, "beta": 112.49}, "sites": [["Ba", "2e", 0.1706, 0.25, 0.4129], ["Sn", "2e", 0.3008, 0.25, 1.0103], ["Si", "2e", 0.7104, 0.25, 0.7886], ["S", "2e", 0.9416, 0.25, 0.6711], ["S", "2e", 0.8967, 0.25, 0.0423], ["S", "4f", 0.5007, 0.0086, 0.2766]], "relaxed_in": "r²SCAN+rVV10", "before_relaxation": {"source": "a calculated one from the Alexandria database", "space_group": "P2_1/m", "cell": {"a": 7.006, "b": 6.715, "c": 8.555, "beta": 109.43}, "sites": [["Ba", "2e", 0.2234, 0.25, 0.4451], ["Sn", "2e", 0.2596, 0.25, 0.9803], ["Si", "2e", 0.7336, 0.25, 0.8047], ["S", "2e", 0.9072, 0.25, 0.6415], ["S", "2e", 0.9192, 0.25, 0.0612], ["S", "4f", 0.4616, 0.0024, 0.2463]]}}, "values": {"formation_energy_eV_per_atom": -1.259, "energy_above_hull_meV_per_atom": 21, "cohesive_energy_eV_per_atom": 4.52, "band_gap_eV": 2.07, "gap_is_direct": false, "least_direct_gap_eV": 2.16, "density_g_per_cm3": 3.92, "volume_Å3_per_atom": 24.98, "magnetic_order": "none", "formation_energy_with_spin_orbit_eV_per_atom": -1.256, "band_gap_with_spin_orbit_eV": 2.04, "least_direct_gap_with_spin_orbit_eV": 2.13, "dimensions_of_bonding": 3, "is_polar": false, "nearest_neighbours_Å": {"Si–S": 2.11, "Sn–S": 2.67, "Ba–S": 3.14}, "neighbours": {"Ba": "8 S at 3.14 to 3.42 Å", "Sn": "4 S (1 at 2.67, 2 at 2.77 and 1 at 3.04 Å) [SnS₄, all to one side, with angles of 71, 75, 92 and 143°; 2 more S at 3.51 Å]", "Si": "4 S (3 at 2.11 and 1 at 2.15 Å) [SiS₄ tetrahedron]", "S1": "1 Si at 2.11 Å, 1 Sn at 3.04 Å and 3 Ba (1 at 3.18 and 2 at 3.42 Å)", "S2": "1 Si at 2.15 Å, 1 Sn at 2.67 Å (Si–S–Sn 92°) and 1 Ba at 3.14 Å", "S3": "1 Si at 2.11 Å, 1 Sn at 2.77 Å (Si–S–Sn 101°) and 2 Ba at 3.22 and 3.27 Å"}, "shortest_distances_of_other_pairs_Å": {"Sn–Si": 3.48, "Ba–Si": 3.78}, "lowest_mixture_of_other_formulas": [{"formula": "BaSi2S5", "space_group": "Fd-3m", "share_of_atoms": 0.381, "formation_energy_eV_per_atom": -1.289, "structure_is_by_analogy": true}, {"formula": "Ba2SiS4", "space_group": "P2_1/m", "share_of_atoms": 0.333, "formation_energy_eV_per_atom": -1.919, "structure_is_by_analogy": true}, {"formula": "SnS", "space_group": "Pnma", "share_of_atoms": 0.286, "formation_energy_eV_per_atom": -0.522, "structure_is_from": "the Materials Project"}], "energy_above_that_mixture_meV_per_atom": 21}, "notes_on_the_results": {"notes": ["In a separate calculation of its elastic constants at 0 K, a strain lowered the structure's energy, so it came out mechanically unstable. These values are for it undistorted.", "Through its 8 S, Ba shares a face with 1 Sn, edges with 4 Ba and 3 Si, and corners with 2 Ba, 5 Sn and 2 Si. Through its 4 S, Sn shares a face with 1 Ba, an edge with 1 Si, and corners with 5 Ba and 2 Si. Through its 4 S, Si shares edges with 3 Ba and 1 Sn, and corners with 2 Ba and 2 Sn.", "The formation energy is relative to bcc Ba, grey Sn, diamond Si and orthorhombic S₈.", "No moments survive from a start with parallel spins.", "The band gap is indirect, from the zone-boundary point k = (0.5, 0, −0.5) to a point near k = (0.5, 0.31, 0). The least direct gap lies at a point near k = (0.5, 0.31, 0). Here k is in the reciprocal axes of the conventional cell."]}, "run_times": {"relaxation_and_ground_state": ["The learned potential PET-MAD, first guess at the structure, which DFT may not use (14 atoms): 11 s on 4 vCPUs (AMD EPYC).", "r²SCAN+rVV10 single point, 2 runs (14 atoms, 24 k-points): 11 s and 24 s (spin-polarised) on 4 vCPUs (AMD EPYC).", "r²SCAN+rVV10 single point (14 atoms, 120 k-points): 10 s on 16 vCPUs (AMD EPYC).", "r²SCAN+rVV10 relaxation, 2 runs (14 atoms, 24 k-points): 8 s (2 steps) and 20 s (13 steps) on 16 vCPUs (AMD EPYC).", "r²SCAN+rVV10 single point with band energies, 2 runs (14 atoms, 24 k-points): 6 s (bands at 24 k-points) and 9 s (bands at 77 k-points) on 16 vCPUs (AMD EPYC).", "r²SCAN+rVV10+SOC single point with band energies (14 atoms, 24 k-points, bands at 13 k-points): 16 s on 16 vCPUs (AMD EPYC).", "Together these used 21 vCPU-minutes."]}}